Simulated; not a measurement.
{"formula": "Y3MgIr2PdZn2", "space_group": "Amm2", "property": "electric field gradients and quadrupole couplings", "method": {"name": "r²SCAN", "program": "our DFT code", "known_error": "These runs use's own PAW data, which differ from the ground state's."}, "notes": ["The gradients are for atoms at rest. Vzz is the tensor's principal value of largest size. A coupling is the size of eQVzz/h, for the isotope's tabulated quadrupole moment Q (Stone, IAEA, INDC(NDS)-0833, 2021). A site's number counts its element's sites in the structure's order.", "Spin–orbit coupling is left out, which can move the gradients at and beside Ir. In our tests it moved some heavy elements' by next to nothing, and Bi's in Bi₂Se₃ by over half.", "At Y1, Y2, Mg, Pd and Zn, a coarser mesh of k-points may change the gradient by up to a quarter, or by 0.04 × 10²¹ V/m² where it is small."], "caution": "Some of these results are doubtful; see the notes after them.", "structure": {"cell": {"a": 3.905, "b": 12.532, "c": 7.202}, "sites": [["Y", "2a", 0, 0, 0], ["Y", "4d", 0, 0.2128, 0.393], ["Mg", "2b", 0.5, 0, 0.3573], ["Ir", "4e", 0.5, 0.1654, 0.1004], ["Pd", "2a", 0, 0, 0.6073], ["Zn", "4e", 0.5, 0.1279, 0.7198]], "relaxed_in": "r²SCAN", "starting_structure": "a calculated one from the Open Quantum Materials Database"}, "values": {"sites": {"Y1": {"Vzz_1e21_V_per_m2": 4.54, "asymmetry": 0.68}, "Y2": {"Vzz_1e21_V_per_m2": 4.37, "asymmetry": 0.73}, "Mg": {"Vzz_1e21_V_per_m2": -0.72, "asymmetry": 0.52, "isotope": "25Mg", "quadrupole_coupling_size_MHz": 3.46, "highest_NQR_line_MHz": 0.99}, "Ir": {"Vzz_1e21_V_per_m2": 20.1, "asymmetry": 0.42, "Vzz_axis": "along a", "isotope": "191Ir", "quadrupole_coupling_size_MHz": 397, "highest_NQR_line_MHz": 204}, "Pd": {"Vzz_1e21_V_per_m2": 6.33, "asymmetry": 0.95, "isotope": "105Pd", "quadrupole_coupling_size_MHz": 101, "highest_NQR_line_MHz": 26.9}, "Zn": {"Vzz_1e21_V_per_m2": -1.63, "asymmetry": 0.22, "isotope": "67Zn", "quadrupole_coupling_size_MHz": 4.82, "highest_NQR_line_MHz": 1.43}}}, "ground_state": {"method": "r²SCAN", "program": "our DFT code", "energy_above_hull_meV_per_atom": 0, "magnetic_order": "none"}, "notes_on_the_results": {"notes": ["By Löwdin's projections in our DFT code, Ir's d orbitals hold 8.36 electrons, and dxy + dx²−y² − (dxz + dyz)/2 − dz² is +0.02, with z along the axis of Vzz. These counts move charge from anions to cations, so they compare only between sites with like neighbours, and to about 0.03 electron. A positive imbalance makes Vzz more positive, but uneven p orbitals, which aren't counted, often outweigh it.", "The gradient at Pd is what is left of large parts that cancel. In our repeats of gradients over 0.3 × 10²¹ V/m² that passed our other checks, our DFT code's and VASP's sizes differed by over a quarter at 3 of 36 sites of Pd.", "The gradient at Ir is less sure than the known error says.", "Where the asymmetry is near 1, Vzz's sign and axis say little."]}, "run_times": {"this_property": ["Our DFT code, r²SCAN single point with electric field gradients (9 atoms, 2,304 k-points): 4.5 min on 4 vCPUs (Intel Xeon).", "Our DFT code, r²SCAN single point with electric field gradients on a coarser k-mesh as a check (9 atoms, 1,080 k-points): 95 s on 4 vCPUs (Intel Xeon).", "Our DFT code, r²SCAN single point (9 atoms, 540 k-points): 51 s on 4 vCPUs (AMD EPYC).", "Together these used 28 vCPU-minutes."]}}